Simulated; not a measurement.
{"formula": "CuAlSnSe4", "space_group": "I-4", "property": "self-trapping of a carrier as a small polaron", "of": {"carrier": "hole"}, "method": {"name": "r²SCAN+rVV10 supercell at one k-point, searched from several distortions in PBEsol, with the carrier's self-interaction avoided by taking its energy from an orbital of the distorted, neutral cell and its forces from a run with a twentieth of it", "program": "VASP 6.6.1, with our DFT code for the permittivities", "known_error": "In 34 cases in oxides and halides, of which only three were free holes, it agreed with measurement on whether a carrier traps itself."}, "notes": ["A starting distortion around a single atom was calculated for Se and Cu, and for no other element.", "The values leave out spin–orbit coupling.", "The remaining notes are on the crystal's structure and ground state.", "r²SCAN+rVV10 puts Cu's and Ag's filled d levels too high, so such a compound's gap is typically 0.6 to 1.1 eV too narrow, and can close."], "structure": {"cell": {"a": 5.561, "c": 11.12}, "sites": [["Cu", "2a", 0, 0, 0], ["Al", "2b", 0, 0, 0.5], ["Sn", "2c", 0, 0.5, 0.25], ["Se", "8g", 0.2257, 0.2719, 0.6244]], "relaxed_in": "r²SCAN+rVV10", "starting_structure": "a calculated one from the Materials Project"}, "values": {"trapping_energy_eV": 0.0}, "ground_state": {"method": "r²SCAN+rVV10", "program": "our DFT code", "energy_above_hull_meV_per_atom": 11, "magnetic_order": "none"}, "notes_on_the_results": {"notes": ["The supercell has 56 atoms, and its images lie 11.1 Å apart. In that cell, at one mean-value k-point, away from Γ, VASP relaxed four starting distortions with PBEsol, in which none bound the hole, and then the likeliest of them with r²SCAN+rVV10. In r²SCAN+rVV10, at that k-point, the undistorted cell's highest filled orbital is 51% on Cu and 46% on Se, counting only what lies within spheres about the atoms.", "No self-trapped hole was found. From the likeliest starting structure it spread too far to count as localised in both functionals, even when the forces that it exerts on the atoms were artificially increased. So the trapping energy is given as 0. A large polaron, wider than the cell, isn't ruled out."]}, "run_times": {"this_property": ["Our DFT code, r²SCAN single point, 2 runs (7 atoms): 9 s (4×4×4 k-mesh) and 14 s (245 k-points) on 4 vCPUs (AMD EPYC).", "Our DFT code, r²SCAN single point with band energies, 2 runs (7 atoms, 128 k-points): 9 s (bands at 3 k-points) and 23 s (bands at 126 k-points) on 4 vCPUs (AMD EPYC).", "Our DFT code, r²SCAN DFPT Γ-point phonons, permittivity and Born charges with their ground state (7 atoms, 128 k-points, 432-point k-mesh for the density and further k-points of its own for the field's response): 2.2 min on 16 vCPUs (Intel Xeon)."]}}